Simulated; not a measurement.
{"formula": "Sc2FeZn6", "space_group": "C2/m", "property": "plasma frequency and Fermi velocity", "method": {"name": "r²SCAN", "program": "The DFT code and BoltzTraP2 26.3.1", "known_error": "In our tests on 28 metals, its plasma frequencies missed the measured ones by 13% in the median and were mostly too high, most of all in the magnets Fe and FeSn, at 1.7 and 2.6 times the measured."}, "notes": ["BoltzTraP2 interpolated the bands from 1514 irreducible k-points. The sums over the Fermi surface are at 300 K, without spin–orbit coupling. The plasma frequency is Drude's, unscreened. All electrons are taken to have one mean free path λ, which isn't calculated. Correlations that make electrons heavier are left out.", "These are the figures of the magnetic order that is given, and can change much with that order.", "The remaining notes are on the crystal's structure and ground state.", "r²SCAN puts the magnetic metals Cr, Fe and Co too low in energy beside many of their compounds, so one that has been made can seem unstable, most of all where that element is among its competing phases.", "r²SCAN can give a metal moments that are too large, or that the real one lacks, and can choose the wrong order."], "caution": "The crystal's structure or ground state is in some doubt; see the notes after the results.", "values": {"plasma_frequency_eV": 2.82, "rms_fermi_velocity_1e5_m_per_s": 3.22, "resistivity_times_mean_free_path_1e-16_ohm_m2": 21.3, "lowest_plasma_frequency_eV": 2.53, "highest_plasma_frequency_eV": 3.0, "resistivity_times_mean_free_path_along_best_axis_1e-16_ohm_m2": 18.6, "resistivity_times_mean_free_path_along_worst_axis_1e-16_ohm_m2": 26.4}, "structure": {"cell": {"a": 9.081, "b": 5.593, "c": 5.639, "beta": 94.39}, "sites": [["Sc", "4i", 0.3322, 0, 0.135], ["Fe", "2a", 0, 0, 0], ["Zn", "4i", 0.1624, 0, 0.6791], ["Zn", "8j", 0.0957, 0.2705, 0.3318]], "relaxed_in": "r²SCAN", "starting_structure": "a calculated one from the Alexandria database"}, "ground_state": {"method": "r²SCAN", "program": "dft", "energy_above_hull_meV_per_atom": 102, "magnetic_order": "antiferromagnetic"}, "notes_on_the_results": {"notes": ["The plasma frequency is 3.00 eV along b, 2.92 normal to the ab plane and 2.53 along a, with a root mean square of 2.82. On their own k-mesh, these sums have 0.47 states per eV and atom at the Fermi level.", "The resistivity times λ is 18.6 × 10⁻¹⁶ Ω m² along b, 20.3 at 11° from the normal to the ab plane and 26.4 at 11° from a, with a harmonic mean of 21.3.", "The remaining notes are on the crystal's structure and ground state.", "The crystal's relaxation began in space group P-3m1 with 9 atoms in the primitive cell, and didn't keep that symmetry.", "Against the structure on which the magnetic orders were first compared, the lowest one's relaxation strains the crystal by up to 5.9% and shifts atoms by up to 0.12 Å."]}, "run_times": {"this_property": ["r²SCAN single point with band energies, 8 runs (18 atoms, 360 k-points, spin-polarised): from 25 s (bands at 69 k-points) to 2.2 min (bands at 757 k-points) on 16 vCPUs (AMD EPYC), summing to 12 min.", "BoltzTraP2, band interpolation and Boltzmann transport, 4 runs (18 atoms, 16 bands): from 4 s (69 irreducible k-points) to 17 s (1,514 irreducible k-points) on 4 vCPUs (AMD EPYC), summing to 30 s.", "Together these used 3.3 vCPU-hours."]}}